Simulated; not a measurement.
{"formula": "Zn2(HPO3)2·5H2O", "space_group": "P-1", "property": "electric field gradients and quadrupole couplings", "method": {"name": "r²SCAN", "program": "dft", "known_error": "In our tests on 74 crystals, 83 quadrupole couplings of various elements lay typically 10% from the measured ones, and within 25% four times in five, though small ones can be far off."}, "notes": ["The gradients are for atoms at rest. Vzz is the tensor's principal value of largest size. A coupling is the size of eQVzz/h, for the isotope's tabulated quadrupole moment Q (Stone, IAEA, INDC(NDS)-0833, 2021). A site's number counts its element's sites in the structure's order.", "Our tests had no ²H. Where water or a CH₃, NH₃ or NH₄ group turns, a measured coupling is an average, and can be far smaller.", "The remaining notes are on the crystal's structure and ground state.", "The gap in r²SCAN is typically 20 to 30% too narrow, by our tests."], "caution": "Some of these results are doubtful; see the notes after them.", "values": {"sites": {"Zn1": {"Vzz_1e21_V_per_m2": 3.3, "asymmetry": 0.86, "Vzz_axis": "towards a neighbouring O", "isotope": "67Zn", "quadrupole_coupling_size_MHz": 9.73, "highest_NQR_line_MHz": 2.63}, "Zn2": {"Vzz_1e21_V_per_m2": -4.86, "asymmetry": 0.27, "Vzz_axis": "towards a neighbouring O", "isotope": "67Zn", "quadrupole_coupling_size_MHz": 14.4, "highest_NQR_line_MHz": 4.24}, "Zn3": {"Vzz_1e21_V_per_m2": 2.46, "asymmetry": 0.56, "Vzz_axis": "at 75° to its shortest bond (to O)", "isotope": "67Zn", "quadrupole_coupling_size_MHz": 7.27, "highest_NQR_line_MHz": 2.07}, "H1": {"Vzz_1e21_V_per_m2": 3.52, "asymmetry": 0.11, "isotope": "2H", "quadrupole_coupling_size_MHz": 0.243, "highest_NQR_line_MHz": 0.189}, "H2": {"Vzz_1e21_V_per_m2": 3.24, "asymmetry": 0.14, "isotope": "2H", "quadrupole_coupling_size_MHz": 0.224, "highest_NQR_line_MHz": 0.176}, "H3": {"Vzz_1e21_V_per_m2": 1.67, "asymmetry": 0.0, "isotope": "2H", "quadrupole_coupling_size_MHz": 0.115, "highest_NQR_line_MHz": 0.087}, "H4": {"Vzz_1e21_V_per_m2": 3.46, "asymmetry": 0.1, "isotope": "2H", "quadrupole_coupling_size_MHz": 0.239, "highest_NQR_line_MHz": 0.186}, "H5": {"Vzz_1e21_V_per_m2": 3.59, "asymmetry": 0.13, "isotope": "2H", "quadrupole_coupling_size_MHz": 0.248, "highest_NQR_line_MHz": 0.194}, "H6": {"Vzz_1e21_V_per_m2": 3.22, "asymmetry": 0.13, "isotope": "2H", "quadrupole_coupling_size_MHz": 0.223, "highest_NQR_line_MHz": 0.174}, "H7": {"Vzz_1e21_V_per_m2": 1.67, "asymmetry": 0.01, "isotope": "2H", "quadrupole_coupling_size_MHz": 0.116, "highest_NQR_line_MHz": 0.087}, "H8": {"Vzz_1e21_V_per_m2": 3.43, "asymmetry": 0.11, "isotope": "2H", "quadrupole_coupling_size_MHz": 0.237, "highest_NQR_line_MHz": 0.184}, "H9": {"Vzz_1e21_V_per_m2": 3.76, "asymmetry": 0.1, "isotope": "2H", "quadrupole_coupling_size_MHz": 0.26, "highest_NQR_line_MHz": 0.202}, "H10": {"Vzz_1e21_V_per_m2": 3.28, "asymmetry": 0.11, "isotope": "2H", "quadrupole_coupling_size_MHz": 0.227, "highest_NQR_line_MHz": 0.176}, "H11": {"Vzz_1e21_V_per_m2": 3.63, "asymmetry": 0.13, "isotope": "2H", "quadrupole_coupling_size_MHz": 0.251, "highest_NQR_line_MHz": 0.196}, "H12": {"Vzz_1e21_V_per_m2": 3.7, "asymmetry": 0.12, "isotope": "2H", "quadrupole_coupling_size_MHz": 0.255, "highest_NQR_line_MHz": 0.199}, "P1": {"Vzz_1e21_V_per_m2": -1.75, "asymmetry": 0.78}, "P2": {"Vzz_1e21_V_per_m2": -1.42, "asymmetry": 0.87}, "O1": {"Vzz_1e21_V_per_m2": 7.73, "asymmetry": 0.58, "isotope": "17O", "quadrupole_coupling_size_MHz": 4.79, "highest_NQR_line_MHz": 1.36}, "O2": {"Vzz_1e21_V_per_m2": 8.58, "asymmetry": 0.56, "isotope": "17O", "quadrupole_coupling_size_MHz": 5.31, "highest_NQR_line_MHz": 1.51}, "O3": {"Vzz_1e21_V_per_m2": -12.6, "asymmetry": 0.78, "isotope": "17O", "quadrupole_coupling_size_MHz": 7.78, "highest_NQR_line_MHz": 2.13}, "O4": {"Vzz_1e21_V_per_m2": 8.38, "asymmetry": 0.22, "isotope": "17O", "quadrupole_coupling_size_MHz": 5.19, "highest_NQR_line_MHz": 1.54}, "O5": {"Vzz_1e21_V_per_m2": 7.47, "asymmetry": 0.53, "isotope": "17O", "quadrupole_coupling_size_MHz": 4.63, "highest_NQR_line_MHz": 1.32}, "O6": {"Vzz_1e21_V_per_m2": 8.46, "asymmetry": 0.54, "isotope": "17O", "quadrupole_coupling_size_MHz": 5.24, "highest_NQR_line_MHz": 1.5}, "O7": {"Vzz_1e21_V_per_m2": -12.1, "asymmetry": 0.84, "isotope": "17O", "quadrupole_coupling_size_MHz": 7.5, "highest_NQR_line_MHz": 2.04}, "O8": {"Vzz_1e21_V_per_m2": 8.67, "asymmetry": 0.29, "isotope": "17O", "quadrupole_coupling_size_MHz": 5.36, "highest_NQR_line_MHz": 1.58}, "O9": {"Vzz_1e21_V_per_m2": -14.6, "asymmetry": 0.69, "isotope": "17O", "quadrupole_coupling_size_MHz": 9.05, "highest_NQR_line_MHz": 2.52}, "O10": {"Vzz_1e21_V_per_m2": -13.4, "asymmetry": 0.85, "isotope": "17O", "quadrupole_coupling_size_MHz": 8.27, "highest_NQR_line_MHz": 2.24}, "O11": {"Vzz_1e21_V_per_m2": -11.5, "asymmetry": 0.92, "isotope": "17O", "quadrupole_coupling_size_MHz": 7.12, "highest_NQR_line_MHz": 1.91}}}, "structure": {"cell": {"a": 7.474, "b": 7.585, "c": 9.42, "alpha": 88.95, "beta": 89.93, "gamma": 85.75}, "sites": [["Zn", "1a", 0, 0, 0], ["Zn", "1h", 0.5, 0.5, 0.5], ["Zn", "2i", -0.0023, 0.4998, 0.2496], ["H", "2i", 0.0393, 0.0843, 0.2595], ["H", "2i", 0.0301, 0.879, 0.2728], ["H", "2i", 0.2316, 0.1124, 0.4813], ["H", "2i", 0.2397, 0.2333, 0.9475], ["H", "2i", 0.2443, 0.7376, 0.6046], ["H", "2i", 0.3399, 0.0556, 0.9004], ["H", "2i", 0.4036, 0.6623, 0.978], ["H", "2i", 0.4052, 0.398, 0.7613], ["H", "2i", 0.3877, 0.0493, 0.1619], ["H", "2i", 0.387, 0.6015, 0.2489], ["H", "2i", 0.425, 0.8116, 0.658], ["H", "2i", 0.468, 0.9044, 0.2663], ["P", "2i", 0.1375, 0.2794, 0.4864], ["P", "2i", 0.2287, 0.6061, 0.9872], ["O", "2i", 0.0053, 0.7187, 0.6333], ["O", "2i", 0.0535, 0.2892, 0.6344], ["O", "2i", 0.0779, 0.9731, 0.2139], ["O", "2i", 0.094, 0.7562, 0.9479], ["O", "2i", 0.2184, 0.4587, 0.8767], ["O", "2i", 0.2137, 0.5341, 0.1395], ["O", "2i", 0.2586, 0.1076, 0.9733], ["O", "2i", 0.2601, 0.424, 0.4538], ["O", "2i", 0.3741, 0.7319, 0.5915], ["O", "2i", 0.4917, 0.0175, 0.2218], ["O", "2i", 0.4921, 0.6436, 0.2971]], "relaxed_in": "r²SCAN", "starting_structure": "a measured one from the Crystallography Open Database"}, "ground_state": {"method": "r²SCAN", "program": "dft", "energy_above_hull_meV_per_atom": 10, "magnetic_order": "none"}, "notes_on_the_results": {"notes": ["Where the asymmetry is near 1, Vzz's sign and axis say little."]}, "run_times": {"this_property": ["r²SCAN single point with electric field gradients (54 atoms, 72 k-points): 23 s on 16 vCPUs (AMD EPYC)."]}}